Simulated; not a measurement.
{"formula": "ScPdAg", "space_group": "Cmcm", "property": "electric field gradients and quadrupole couplings", "method": {"name": "r²SCAN", "program": "our DFT code", "known_error": "In our tests on 74 crystals, 83 quadrupole couplings of various elements lay typically 10% from the measured ones, and within 25% four times in five, though small ones can be far off."}, "notes": ["The gradients are for atoms at rest. Vzz is the tensor's principal value of largest size. A coupling is the size of eQVzz/h, for the isotope's tabulated quadrupole moment Q (Stone, IAEA, INDC(NDS)-0833, 2021).", "The gradient at Pd is what is left of large parts that cancel. In our repeats of gradients over 0.3 × 10²¹ V/m² that passed our other checks, our DFT code's and VASP's sizes differed by over a quarter at 3 of 36 sites of Pd and 12 of 55 of Pt."], "caution": "Some of these results are doubtful; see the notes after them.", "structure": {"cell": {"a": 3.569, "b": 13.747, "c": 4.275}, "sites": [["Sc", "4c", 0, 0.0891, 0.25], ["Pd", "4c", 0, 0.4272, 0.25], ["Ag", "4c", 0, 0.7588, 0.25]], "relaxed_in": "r²SCAN", "starting_structure": "a calculated one from the Alexandria database"}, "values": {"sites": {"Sc": {"Vzz_1e21_V_per_m2": -1.43, "asymmetry": 0.51, "Vzz_axis": "along a", "isotope": "45Sc", "quadrupole_coupling_size_MHz": 7.58, "highest_NQR_line_MHz": 1.58}, "Pd": {"Vzz_1e21_V_per_m2": -7.45, "asymmetry": 0.55, "isotope": "105Pd", "quadrupole_coupling_size_MHz": 119, "highest_NQR_line_MHz": 33.9}, "Ag": {"Vzz_1e21_V_per_m2": -1.41, "asymmetry": 0.8}}}, "ground_state": {"method": "r²SCAN", "program": "our DFT code", "energy_above_hull_meV_per_atom": 8, "magnetic_order": "none"}, "notes_on_the_results": {"notes": ["At Pd and Ag, a coarser mesh of k-points may change the gradient by up to a quarter, or by 0.04 × 10²¹ V/m² where it is small."]}, "run_times": {"this_property": ["Our DFT code, r²SCAN single point with electric field gradients (6 atoms, 3,840 k-points): 18 s on 16 vCPUs (AMD EPYC).", "Our DFT code, r²SCAN single point with electric field gradients (6 atoms, 1,728 k-points): 22 s on 4 vCPUs (AMD EPYC).", "Together these used 6.3 vCPU-minutes."]}}